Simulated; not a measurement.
{"step": "CCO* → CO* + C*", "face": "RuAl(110)", "about": "Part of a network of reactions for the thermal atomic layer deposition of RuAl on itself. The slab was cut from the crystal at rev-vdW-DF2's lattice (a = 2.993 Å), and is 6.3 Å thick, with its lowest 50% of atoms held and Al and Ru outermost. In rev-vdW-DF2 its surface energy is 42% above that of the lowest face that was tried, (100), at chemical potentials midway between those of the film's equilibria with its two neighbouring solids. In rev-vdW-DF2's tests of this slab with Cl, CO and an adatom, a finer k-mesh than the energies' moved an energy of adsorption by up to 0.007 eV (0.4%), a wider cell (where the site was the same) by 0.01 eV (0.6%), and more held layers by 0.05 eV (2.7%), where the percentages are of those energies' mean size. The clean slab has no moment in rev-vdW-DF2, but r²SCAN+rVV10 has a magnetic state that is 1 meV an atom lower, which isn't used.", "method": "Plane-wave PAW DFT in our DFT code. rev-vdW-DF2 made the structures and vibrations, from starts that learned potentials proposed, and r²SCAN+rVV10, optB88-vdW and RPBE are single points on those structures. optB88-vdW is close kin to rev-vdW-DF2, so their agreement shows little, and RPBE has no dispersion, so it binds large fragments too weakly. A star marks what is adsorbed. Each fragment is alone in its cell on a clean face, where a film that grows is crowded and rough. Energies are electronic, with no zero-point energy unless they say so. The slab is Al32Ru32, with its lowest 32 atoms held, in a cell of 1.01 nm² by 22.5 Å, with a dipole correction. Its k-mesh is 2×2 shifted for structures and 3×3 for energies, which are extrapolated from a Gaussian smearing of 0.2 eV. Each energy had a search for lower electronic states. rev-vdW-DF2's also tested for a magnet, and the other methods have spin only where it found one. Wavenumbers are with the slab held still, so by the reduced mass the stretch of a bond to one of its atoms is too low, by up to about half where that atom is much the lighter. Reactants and products are each at their lowest found, and apart, from runs that aren't among those timed here. Atoms count as bonded within 1.22 times the sum of their covalent radii plus 0.1 Å, and hollows of different stacking aren't told apart.", "search": "The learned potential PET-MAD began 18 scans and 40 guesses with the bonds half made, and refined the lowest, which it also tried at 24 other places. Another learned potential climbed from 32 copies of the lowest tops. DFT tried 2 of the lowest paths, and a lower one may exist. Moves between sites and conformers are taken to be faster than the step. One calculator jumped between all these structures, which is the likely cause of any warning on its trajectory's energy.", "known_errors": ["Against 15 barriers of small molecules on Ru, Rh, Ir and NiAl, derived from measurements (three are those of functionals that match molecular beams, one of them RPBE), the mean absolute error was 0.41 eV (46% of the mean size) in rev-vdW-DF2, 0.50 (55%) in r²SCAN+rVV10, 0.35 (39%) in optB88-vdW and 0.16 (18%) in RPBE. On average rev-vdW-DF2 put the 7 from the gas 0.56 eV (77%) too low, the 5 splittings on the surface 0.29 eV (31%) too low and the 3 recombinations 0.28 eV (22%) too high. In rev-vdW-DF2, 29 differences between them of over 0.2 eV (0.87 on average) were 58% off, and 86% had the right sign. So rev-vdW-DF2 missed our pass mark (0.2 eV and 25%, with differences under 50% off and 85% right in sign). RPBE met it. Trends between faces are barely tested. No measured case had a halogen, a precursor or a large ligand, or was on Mo or a silicide.", "No measured case had B, Si, P, a bare cluster or a C–C scission, and the error in an energy of formation grows with each atom.", "A random 162 steps were searched again on PET-MAD alone, about three times as hard and from another seed. In rev-vdW-DF2 its top was over 0.1 eV lower (about 14% of a typical barrier) in 24, and that much higher in 11. Only 10 of the lower ones were converged saddles that lead to the products, and those were at most 0.5 eV lower.", "As a test of the program alone, VASP made r²SCAN+rVV10 single points on the same structures for 1099 steps of smaller fragments without spin. Its barriers differed from our DFT code's by a mean 0.004 eV (0.6% of their mean size), and by at most 0.03."], "outcome": "The top is a saddle that was converged on DFT's forces, with a negative curvature along its mode. DFT relaxations from its two sides gave the structures before and after it. Those could stop at 0.05 eV/Å, so either may be a shelf and no true minimum.", "top_above_the_reactants_eV": {"rev-vdW-DF2": 0.4, "r²SCAN+rVV10": 0.32, "optB88-vdW": 0.49, "RPBE": 0.42, "range": "0.17 eV, 42% of their mean size (0.17 eV without RPBE)"}, "reaction_energy_eV": {"rev-vdW-DF2": -1.13, "r²SCAN+rVV10": -1.29, "optB88-vdW": -1.08, "RPBE": -1.11, "range": "0.21 eV, 18% of their mean size (0.21 eV without RPBE)", "signs": "agree"}, "rates": {"about": "By transition-state theory, at kT/h over the highest in free energy of the top and the two sides, with no tunnelling, diffusion or count of equivalent paths. Where two fragments meet, a constant is per site, and is to be multiplied by both coverages. The adsorbate's atoms vibrate harmonically on a rigid slab, with imaginary modes and those under 50 cm⁻¹ raised to that, which understates the entropy of what is loosely bound.", "°C": [200, 300, 400], "forward": {"rev-vdW-DF2_zero_point_change_to_the_top_eV": -0.08, "rev-vdW-DF2_prefactor_over_the_top_at_300_°C_per_s": "8.4e+12", "log10_rate_constant_per_s": {"rev-vdW-DF2": [9.4, 10.1, 10.5], "r²SCAN+rVV10": [10.3, 10.8, 11.2], "optB88-vdW": [8.5, 9.3, 9.9], "RPBE": [9.3, 10.0, 10.4], "range": [1.8, 1.5, 1.3], "range_without_RPBE": [1.8, 1.5, 1.3]}}, "backward": {"rev-vdW-DF2_zero_point_change_to_the_top_eV": -0.03, "rev-vdW-DF2_prefactor_over_the_top_at_300_°C_per_s": "4.3e+12", "log10_rate_constant_per_s": {"rev-vdW-DF2": [-3.5, -0.6, 1.4], "r²SCAN+rVV10": [-4.2, -1.3, 0.8], "optB88-vdW": [-3.8, -0.9, 1.1], "RPBE": [-3.3, -0.5, 1.5], "range": [0.9, 0.8, 0.7], "range_without_RPBE": [0.7, 0.7, 0.6]}}}, "in_rev-vdW-DF2": {"apart": {"CCO*": "C to 1 Al and 2 Ru", "C*": "C to 2 Al and 2 Ru", "CO*": "C to 1 Ru"}, "along_the_path": {"before": {"eV_against_the_top_on_the_structures_mesh": -0.31, "parting_C1–C2_Å": 1.4, "bonded": "C to 1 Al and 2 Ru; C to 1 Ru"}, "top": {"eV_against_the_top_on_the_structures_mesh": 0.0, "parting_C1–C2_Å": 1.78, "bonded": "C to 2 Ru; C to 1 Ru"}, "after": {"eV_against_the_top_on_the_structures_mesh": -1.12, "parting_C1–C2_Å": 3.24, "bonded": "C to 2 Al and 2 Ru; C to 2 Ru"}}, "at_the_top": {"bonds_to_the_slab_Å": {"C1–Ru(s)": [1.82, 2.0], "C2–Ru(s)": [1.92]}, "own_bonds_Å": {"C1–C2": 1.78, "C2–O3": 1.17}, "bader_charge_e": -0.84, "bader_charges_e": {"C1": -0.67, "C2": 0.91, "O3": -1.08}, "work_function_eV": {"clean": 4.91, "with_it": 5.32}, "d_band_centre_of_the_bonded_atoms_when_clean_eV": -0.83, "largest_move_of_a_slab_atom_Å": 0.16, "wavenumbers_cm-1": "396i 46 65 185 396 422 475 689 1872", "structure_Å": "C1 0.00 0.00 1.30; C2 0.92 1.31 2.06; O3 1.05 1.50 3.21; Ru(s) 0.94 1.34 0.13; Ru(s) -0.78 -1.09 0.06"}}, "run_times": ["a search for a fragment's poses with the learned potential PET-MAD (67 atoms): 407 s on 16 vCPUs (Intel Xeon).", "a search for a step's saddles with the learned potential PET-MAD (67 atoms): 449 s on 16 vCPUs (Intel Xeon).", "rev-vdW-DF2 search for a saddle and its ends in our DFT code, with the learned potential PET-MAD choosing the steps, 2 runs (67 atoms): 268 to 337 s each on 16 vCPUs (AMD EPYC).", "rev-vdW-DF2 relaxation of a slab in our DFT code (64 atoms): 22 s on 16 vCPUs (AMD EPYC).", "rev-vdW-DF2 single point on a slab in our DFT code, with a search for lower electronic states, 3 runs (64 to 67 atoms): 40 to 566 s each on 16 vCPUs (AMD EPYC, Intel Xeon).", "r²SCAN+rVV10 single point on a slab in our DFT code, with a search for lower electronic states, 2 runs (64 to 67 atoms): 60 to 137 s each on 16 vCPUs (AMD EPYC, Intel Xeon).", "optB88-vdW single point on a slab in our DFT code, with a search for lower electronic states, 2 runs (64 to 67 atoms): 38 to 61 s each on 16 vCPUs (AMD EPYC, Intel Xeon).", "RPBE single point on a slab in our DFT code, with a search for lower electronic states, 2 runs (64 to 67 atoms): 22 to 45 s each on 16 vCPUs (Intel Xeon).", "searches for saddles and their ends with a learned potential, and not DFT (67 atoms): 9 s on one shared H100.", "rev-vdW-DF2 force constants of an adsorbate by finite differences in our DFT code (67 atoms): 220 s on 16 vCPUs (Intel Xeon)."]}